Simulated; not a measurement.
{"molecule": "GeMe3(O2CH)", "what": "The cross section and rate for the ionisation of (formato)trimethylgermane by electrons, with its polarisability, in the gas", "formula": "C4H10GeO2", "ligands": {"Me": "methyl", "O2CH": "formato"}, "about": "Each species is calculated as one molecule in vacuum, in its lowest form found. Molecules are chosen to fill series, and some have never been made.", "series": ["The ions of MMe3(O2CH), in the gas", "The ions of GeMe3X, in the gas"], "method": {"structure": "The lowest form found of the neutral, a singlet, from starts that the learned potential OrbMol-v2 proposed. It was relaxed in ωB97X-D3(BJ), in PySCF.", "cross_section": "The binary-encounter-Bethe (BEB) model of Kim and Rudd (Phys. Rev. A 50, 3954), a formula with no fitted constant, on the binding and kinetic energies of Hartree–Fock orbitals from PySCF 2.15.1. Those are in def2-TZVP. The level with the largest share (97%) of the orbital that ωB97X-D3(BJ)'s ion lacks is moved to ωB97M-V's vertical ionisation energy, as is any that lies above that, and the others keep Hartree–Fock's energies, which are often too deep. The rates depend strongly on those levels, so they're rougher than the peak. It's the total over all the ions that a collision gives, but leaves out excitation followed by autoionisation. Orbitals of like energies are listed together. Atoms beyond Ne have that basis uncontracted, and SBKJC core potentials, after Huo and Kim (Chem. Phys. Lett. 319, 576). Ionisation from those cores is left out.", "on_G₀W₀'s_levels": "The same sum, on ωB97X-D3(BJ)'s orbitals in that basis, with their binding energies from PySCF's G₀W₀ (density-fitted, by analytic continuation), and with no level moved. Each estimates a band of the photoelectron spectrum, without spin–orbit coupling, though beyond about 20 eV a real band often breaks up into satellites. Levels that DFT puts deeper than 40 eV only keep DFT's energies, and are marked so. A level's make-up is Löwdin's, in the free atoms' orbitals.", "dipole_and_polarisability": "ωB97M-V without its VV10 term, in PySCF, with all electrons in x2c-TZVPPall and diffuse functions. The polarisability is the electronic part alone, from the dipole in small static fields."}, "checks_against_measurements": ["On 13 measured peak cross sections of main-group molecules (etchants, CO2 and halides of Si, Ga, Ge and Sn), BEB on Hartree–Fock's levels is off by a mean of 1.54 Å² (20.6%), and it misses the limits that were set beforehand (20% in values, 50% in their differences, and 85% of those with the right sign). Its mean signed error is -9.8%, and its largest is 3.71 Å². Its differences between related molecules are 38% off, and 10 of the 11 that are clearly not zero have the right sign. On those 13, BEB on G₀W₀'s levels is off by 22.7%, and misses the limits too. On 7 more (alcohols, oxides of nitrogen and C2H2), which are too few to judge, the two are off by 12.5% and 20.6%, or 16.1% and 19.5% with a rough value for SiMe4.", "The rates, and the cross sections away from the peak, aren't checked.", "On 240 measured photoelectron bands up to 20 eV, of 50 small closed-shell molecules with no metal (matched in order), G₀W₀ is off by a mean of 0.24 eV (1.6%) and at most 1.0 eV, which passes the limit of 3% that was set beforehand. On 58 measured first bands of closed shells, many with heavy atoms, G₀W₀ is off by a mean of 0.15 eV (1.3%) and at most 0.5 eV, which passes the limit of 3% that was set beforehand. Radicals' aren't checked.", "On 16 measured polarisabilities (of hydrides, halides, three metallocenes and OsO4), ωB97M-V is off by a mean of 0.31 Å³ (3.6%), which passes the limit of 6% that was set beforehand, as do its trends. It had no case like this one, so this counts as unchecked."], "vertical_ionisation_energy_eV": {"ωB97M-V": 10.3, "PBE0-D3(BJ)": 9.99, "r²SCAN-D4": 9.66, "B2GP-PLYP-D3(BJ)": 10.38, "CCSD(T)": 10.43}, "Hartree–Fock_orbitals_[binding_eV,kinetic_eV,electrons]": [[11.5, 32.6, 2], [11.6, 28.7, 2], [12.2, 59.3, 2, "moved to the ionisation energy"], [12.8, 54.9, 2], [13.6, 53.5, 2], [14.9, 26.9, 6], [15.5, 26.0, 6], [16.7, 45.3, 2], [16.8, 38.0, 2], [18.6, 55.0, 2], [19.1, 45.1, 2], [22.8, 48.4, 2], [25.3, 32.9, 4], [26.5, 28.7, 2], [36.3, 76.7, 2], [39.0, 68.5, 2], [306.3, 436.0, 8], [559.4, 794.4, 4]], "BEB_cross_section_Å²": {"12 eV": 0.227, "15 eV": 1.26, "20 eV": 4.6, "30 eV": 9.95, "50 eV": 14.7, "70 eV": 15.9, "100 eV": 15.8, "200 eV": 12.8, "500 eV": 7.61, "1000 eV": 4.64}, "its_peak": {"eV": 80, "Å²": 16.0}, "BEB_rate_coefficient_for_Maxwellian_electrons_m³_per_s": {"kT = 2 eV": {"value": 2e-16, "with_the_methods'_highest_and_lowest_ionisation_energies": [2e-16, 2.4e-16]}, "kT = 3 eV": {"value": 2.1e-15, "with_the_methods'_highest_and_lowest_ionisation_energies": [2e-15, 2.2e-15]}, "kT = 5 eV": {"value": 1.6e-14, "with_the_methods'_highest_and_lowest_ionisation_energies": [1.6e-14, 1.7e-14]}, "kT = 10 eV": {"value": 9.7e-14, "with_the_methods'_highest_and_lowest_ionisation_energies": [9.6e-14, 9.9e-14]}}, "on_G₀W₀'s_levels": {"G₀W₀_levels_[binding_eV,kinetic_eV,electrons,make-up]": [[10.7, 62.6, 2, "85% O 2p"], [10.8, 41.5, 2, "48% C 2p, 34% O 2p"], [11.0, 31.2, 2, "65% C 2p"], [11.8, 50.1, 2, "62% O 2p, 24% C 2p"], [12.2, 54.2, 2, "65% O 2p"], [14.1, 28.0, 6, "58% C 2p, 37% H 1s"], [14.6, 25.7, 2, "59% C 2p, 33% H 1s"], [14.6, 28.0, 4, "55% C 2p, 32% H 1s"], [15.3, 44.7, 4, "47% O 2p, 34% C 2p"], [16.5, 51.9, 2, "47% O 2p, 20% C 2p"], [17.3, 39.1, 2, "37% C 2p, 32% O 2p"], [20.4, 47.3, 2, "31% O 2p, 20% C 2s"], [22.4, 33.8, 4, "51% C 2s, 37% H 1s"], [23.4, 28.6, 2, "46% C 2s, 30% H 1s"], [30.7, 77.9, 2, "66% O 2s, 27% C 2p"], [33.1, 68.7, 2, "56% O 2s, 24% C 2s"], [280.2, 435.5, 8, "99% C 1s", "DFT's"], [522.9, 793.8, 4, "100% O 1s", "DFT's"]], "BEB_cross_section_Å²": {"12 eV": 0.331, "15 eV": 1.76, "20 eV": 5.74, "30 eV": 11.7, "50 eV": 16.7, "70 eV": 17.9, "100 eV": 17.5, "200 eV": 14.1, "500 eV": 8.34, "1000 eV": 5.07}, "its_peak": {"eV": 77, "Å²": 17.9}, "BEB_rate_coefficient_for_Maxwellian_electrons_m³_per_s": {"kT = 2 eV": 2.7e-16, "kT = 3 eV": 2.7e-15, "kT = 5 eV": 2e-14, "kT = 10 eV": 1.1e-13}, "agreement": "Its first level, at 10.67 eV, is 3% above ωB97M-V's vertical ionisation energy without its spin–orbit shift. Its peak is 12% above that on Hartree–Fock's levels, and its rate at kT = 3 eV is 29% above theirs."}, "in_ωB97M-V": {"dipole_moment_D": 2.43, "mean_polarisability_Å³": 12.8}, "atoms_in_ωB97X-D3(BJ)_Å": "Ge 0.000 0.000 0.000; C 0.213 -1.115 1.569; H -0.018 -2.162 1.317; H 1.244 -1.051 1.942; H -0.477 -0.789 2.361; C 1.335 -0.273 -1.375; H 2.343 -0.222 -0.941; H 1.241 0.498 -2.154; H 1.192 -1.258 -1.845; C -1.807 -0.037 -0.700; H -2.530 0.222 0.088; H -1.915 0.683 -1.525; H -2.049 -1.042 -1.079; O 2.215 1.474 1.264; C 1.238 2.168 1.091; O 0.104 1.772 0.546; H 1.203 3.239 1.384", "run_times": ["ωB97X-D3(BJ) relaxations of a neutral species, with its vibrations, and its single points in four functionals and with spin–orbit coupling, and its ions at that structure, its Hartree–Fock orbitals and its dipole in small fields, in PySCF (17 atoms): 603 s on 8 vCPUs (AMD EPYC).", "ωB97X-D3(BJ) single points of a neutral and its cation, with the neutral's Hartree–Fock orbitals and G0W0 levels, in PySCF (17 atoms): 117 s on 8 vCPUs (Intel Xeon)."]}